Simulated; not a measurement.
{"formula": "Ag2HgSiTeSe3", "space_group": "Cm", "property": "orbital make-up of the electronic states", "method": {"name": "r²SCAN+rVV10, with Löwdin's projections of the states", "program": "our DFT code", "known_error": "In our tests on 61 crystals, our DFT code and VASP agreed within 0.05 eV on a centre and 1 point on a share nine times in ten, but another choice of orbitals often changes a share by 10 to 60% of itself, and typically moves a centre by 0.1 eV, or by 0.3 for an early metal's d and 0.7 for a metal's p."}, "notes": ["Our DFT code projects the states on free atoms' orbitals, made orthogonal by Löwdin's method, and our own script averages over energy, so counts and shares are approximate.", "A shell's centre is the mean energy of the middle 80% of its filled states, over all its element's atoms, and its marks are the means around their 10% and 90% points. Its count includes its share of the bonds, so a formally empty shell has one too.", "Energies are from the valence-band top, and states are counted down to −12 eV, or −17 for Hg 5d, Si 3p, Te 5s, Te 5p and Se 4p. A shell may have gaps between its marks, so its centre is a mean and needn't be a level. Weight in a distant band can pull a mark far out, and the centre too.", "The shares of the highest filled and the lowest empty state are means over any states that are degenerate with them. Those within 0.3 eV can differ, since a flatter band nearby can outweigh that state.", "These states are calculated without spin–orbit coupling, which would split Hg 5d, Se 4p and Te 5p, and could mix or swap the make-up of the band edges.", "The remaining notes are on the crystal's structure and ground state.", "The ground state's two gaps alone don't show whether spin–orbit coupling has inverted the bands.", "r²SCAN+rVV10 puts Cu's and Ag's filled d levels too high, so such a compound's gap is typically 0.6 to 1.1 eV too narrow, and can close."], "caution": "Some of these results are doubtful; see the notes after them.", "values": {"filled_shells": {"Ag 4d": {"electrons_per_atom": 9.9, "centre_eV": -3.71, "lower_mark_eV": -4.7, "upper_mark_eV": -2.0}, "Hg 5d": {"electrons_per_atom": 10.0, "centre_eV": -7.09, "lower_mark_eV": -7.4, "upper_mark_eV": -6.3}, "Si 3p": {"electrons_per_atom": 2.3, "centre_eV": null, "lower_mark_eV": null, "upper_mark_eV": -2.4}, "Te 5s": {"electrons_per_atom": 1.8, "centre_eV": -11.4, "lower_mark_eV": -11.8, "upper_mark_eV": -6.0}, "Te 5p": {"electrons_per_atom": 4.5, "centre_eV": -2.75, "lower_mark_eV": -5.8, "upper_mark_eV": -0.5}, "Se 4p": {"electrons_per_atom": 4.7, "centre_eV": -3.22, "lower_mark_eV": -6.3, "upper_mark_eV": -0.9}}, "shares_within_0.3_eV_of_the_valence_band_top_percent": {"Te 5p": 39, "Se 4p": 38, "Ag 4d": 18, "Hg 5d": 1, "Si 3p": 1, "the rest": 3}, "shares_within_0.3_eV_of_the_conduction_band_bottom_percent": {"Se 4p": 17, "Te 5p": 15, "Ag 4d": 5, "Te 5s": 4, "Si 3p": 1, "the rest": 59}, "shares_of_the_highest_filled_state_percent": {"Te 5p": 42, "Se 4p": 38, "Ag 4d": 17, "Hg 5d": 1, "the rest": 2}, "shares_of_the_lowest_empty_state_percent": {"Se 4p": 12, "Te 5p": 12, "Ag 4d": 5, "Te 5s": 4, "the rest": 65}}, "structure": {"cell": {"a": 8.509, "b": 8.251, "c": 7.282, "beta": 124.3}, "sites": [["Ag", "4b", 0, 0.2202, 0], ["Hg", "2a", 0.4348, 0, 0.4897], ["Si", "2a", 0.9454, 0, 0.4789], ["Te", "2a", 0.3035, 0, 0.7594], ["Se", "2a", 0.828, 0, 0.6915], ["Se", "4b", 0.3619, 0.2784, 0.2511]], "relaxed_in": "r²SCAN+rVV10", "starting_structure": "a calculated one from the Open Quantum Materials Database"}, "ground_state": {"method": "r²SCAN+rVV10", "program": "our DFT code", "energy_above_hull_meV_per_atom": 51, "magnetic_order": "none"}, "notes_on_the_results": {"notes": ["Part of Si 3p lies far down, among the s bands, which pull its lower mark down to −13.6 eV, and can pull its centre too, which comes out at −6.24 eV, so neither is given as a value.", "The rest of the states lies in shells that aren't named, such as most elements' outer s, or in no orbital, as between the atoms. At the conduction-band bottom it is so large that the named shells are a poor description. Most metals' empty p shells aren't projected on, so their neighbours' counts and shares take in part of that weight.", "The remaining notes are on the crystal's structure and ground state.", "The crystal's relaxation moved far from the starting structure."]}, "run_times": {"this_property": ["Our DFT code, r²SCAN+rVV10 single point with density of states (8 atoms, 180 k-points, 1,089-point k-mesh for the density of states): 56 s on 16 vCPUs (AMD EPYC)."]}}